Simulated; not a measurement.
{"fragment": "CHCHCHCHC", "formula": "C5H4", "face": "CsCl-type RuSi(110)", "about": "Part of a network of reactions for the thermal atomic layer deposition of RuSi on itself. The slab was cut from the crystal at rev-vdW-DF2's lattice (a = 2.931 Å), and is 6.3 Å thick, with its lowest 50% of atoms held and Ru and Si outermost. In rev-vdW-DF2 it had the lowest surface energy of 8 endings of 5 low-index faces that aren't polar, each in its smallest cell, at chemical potentials midway between those of the film's equilibria with its two neighbouring solids. In rev-vdW-DF2's tests of this slab with Cl, CO and an adatom, a finer k-mesh than the energies' moved an energy of adsorption by up to 0.03 eV (1.5%), a wider cell (where the site was the same) by 0.02 eV (1.1%), and more held layers by 0.04 eV (2.2%), where the percentages are of those energies' mean size. The film is taken to be this form of the crystal, though it may grow in another, or be amorphous.", "method": "Plane-wave PAW DFT. rev-vdW-DF2 made the structures and vibrations, from starts that learned potentials proposed, and r²SCAN+rVV10, optB88-vdW and RPBE are single points on those structures. optB88-vdW is close kin to rev-vdW-DF2, so their agreement shows little, and RPBE has no dispersion, so it binds large fragments too weakly. A star marks what is adsorbed. Each fragment is alone in its cell on a clean face, where a film that grows is crowded and rough. Energies are electronic, with no zero-point energy unless they say so. The slab is Ru32Si32, with its lowest 32 atoms held, in a cell of 0.97 nm² by 22.5 Å, with a dipole correction. Its k-mesh is 2×2 shifted for structures and 3×3 for energies, which are extrapolated from a Gaussian smearing of 0.2 eV. Each energy had a search for lower electronic states. rev-vdW-DF2's also tested for a magnet, and the other methods have spin only where it found one. Free molecules and solids were relaxed in rev-vdW-DF2 too, in cells and meshes of their own, and each method has one cutoff for them and the slab. Atoms count as bonded within 1.22 times the sum of their covalent radii plus 0.1 Å, and hollows of different stacking aren't told apart. Wavenumbers are with the slab held still, so by the reduced mass the stretch of a bond to one of its atoms is too low, by up to about half where that atom is much the lighter.", "search": "The learned potential PET-MAD relaxed 112 starts, which were made by docking it at random sites. It then tried 96 changes to the lowest. Another learned potential relaxed 144 more starts. DFT relaxed 5 of the proposed structures.", "known_errors": ["Against 9 binding energies of H, O and small molecules on Ru, Rh and Ir, derived from measurements, the mean absolute error was 0.33 eV (29% of the mean size) in rev-vdW-DF2, 0.49 (43%) in r²SCAN+rVV10, 0.33 (29%) in optB88-vdW and 0.29 (25%) in RPBE. In rev-vdW-DF2, all of them were too strong. RPBE's error is mostly that of NH₃ and two alkanes, which it binds too weakly or not at all. In rev-vdW-DF2, 7 differences between them of over 0.2 eV (0.61 on average) were 25% off, and 100% had the right sign. So rev-vdW-DF2 missed our pass mark (0.2 eV and 25%, with differences under 50% off and 85% right in sign). Trends between faces are barely tested. No measured case had a halogen, a precursor or a large ligand, or was on Mo or a compound.", "A random 75 early fragments were searched again, about three times as hard and from another seed. In rev-vdW-DF2 that found a state over 0.1 eV lower (3% of a mean formation energy) in 6 of them, by at most 0.8 eV. The larger ones among them had had about 50 to 65 starts on PET-MAD, where later ones have 112."], "first_starts_that_became_something_else_on_PET-MAD": {"cyclo[CCHCHCHCH]*": 4, "CHCCHCHC* + H*": 1, "cyclo[CH(CHC)CHCH]*": 1}, "formation_energy_eV": {"reaction": "5 CH4(g) → CHCHCHCHC* + 8 H2(g)", "rev-vdW-DF2": 5.89, "r²SCAN+rVV10": 6.59, "optB88-vdW": 5.68, "RPBE": 7.54, "range": "1.86 eV, 29% of their mean size (0.91 eV without RPBE)", "signs": "agree"}, "in_rev-vdW-DF2": {"bonded": "C to 2 Ru and 1 Si; C to 1 Ru; C to 1 Ru and 1 Si", "bonds_to_the_slab_Å": {"C1–Si(s)": [1.86], "C1–Ru(s)": [2.08, 2.19], "C2–Ru(s)": [2.32], "C8–Si(s)": [1.84], "C8–Ru(s)": [2.5]}, "own_bonds_Å": {"C1–C2": 1.44, "C2–H3": 1.1, "C2–C4": 1.44, "C4–H5": 1.09, "C4–C6": 1.39, "C6–H7": 1.1, "C6–C8": 1.42, "C8–H9": 1.09}, "bader_charge_e": -1.84, "bader_charges_e": {"C1": -1.0, "C2": -0.09, "H3": 0.03, "C4": -0.03, "H5": 0.03, "C6": -0.01, "H7": 0.03, "C8": -0.83, "H9": 0.04}, "work_function_eV": {"clean": 5.14, "with_it": 4.65}, "d_band_centre_of_the_bonded_atoms_when_clean_eV": -1.33, "largest_move_of_a_slab_atom_Å": 1.34, "wavenumbers_cm-1": "98 133 208 282 322 387 438 538 595 671 686 775 821 852 938 948 1061 1149 1202 1245 1341 1416 1469 3010 3028 3056 3067", "poses_and_their_eV_above_it_on_the_structures_mesh": [["C to 2 Ru and 1 Si; C to 1 Ru; C to 1 Ru and 1 Si", 0.0], ["C to 2 Ru and 1 Si (×2); C to 1 Ru; H to 1 Ru", 0.3], ["C to 1 Ru and 2 Si; C to 1 Ru (×3); C to 1 Ru and 1 Si", 0.35], ["C to 2 Ru and 1 Si; C to 1 Ru (×2)", 0.38], ["C to 2 Ru and 1 Si; C to 1 Ru; C to 1 Ru and 1 Si", 0.47]], "structure_Å": "C1 0.00 0.00 1.15; C2 -0.03 -1.06 2.12; H3 0.92 -1.51 2.45; C4 -1.17 -1.41 2.92; H5 -1.03 -2.28 3.57; C6 -2.38 -0.75 2.99; H7 -3.12 -1.15 3.69; C8 -2.72 0.44 2.28; H9 -3.58 1.00 2.65; Si(s) -1.47 1.14 1.12; Ru(s) 1.60 0.51 -0.07; Ru(s) -0.08 -1.81 -0.08; Ru(s) -3.57 0.57 -0.07"}, "notes_on_the_results": {"doubts": ["It moves an atom of the slab by 1.34 Å, so it doesn't simply lie on the face as that was cut."]}, "run_times": ["a search for a fragment's poses with the learned potential PET-MAD (73 atoms): 448 s on 16 vCPUs (Intel Xeon).", "relaxations with a learned potential, and not DFT (73 atoms): 19 s on one shared H100.", "rev-vdW-DF2 relaxation of a slab, 6 runs (64 to 73 atoms): 22 to 132 s each on 16 vCPUs (AMD EPYC).", "rev-vdW-DF2 single point on a slab, with a search for lower electronic states, 3 runs (64 to 73 atoms): 13 to 155 s each on 16 vCPUs (AMD EPYC).", "r²SCAN+rVV10 single point on a slab, with a search for lower electronic states, 2 runs (64 to 73 atoms): 57 to 89 s each on 16 vCPUs (AMD EPYC).", "optB88-vdW single point on a slab, with a search for lower electronic states, 2 runs (64 to 73 atoms): 25 to 95 s each on 16 vCPUs (AMD EPYC, Intel Xeon).", "RPBE single point on a slab, with a search for lower electronic states, 2 runs (64 to 73 atoms): 15 to 90 s each on 16 vCPUs (AMD EPYC, Intel Xeon).", "rev-vdW-DF2 force constants of an adsorbate by finite differences in the DFT code, 2 runs (73 atoms): 408 to 950 s each on 16 vCPUs (AMD EPYC, Intel Xeon)."]}